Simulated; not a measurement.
{"formula": "Ti4SnC2", "space_group": "R-3m", "property": "Bader charges", "method": {"name": "r²SCAN, with Bader's analysis of the density", "program": "our DFT code", "known_error": "In our tests on over 100 crystals, our DFT code's and VASP's mean charges of an element differed by 0.01 e in the median, and by about 0.3 e at most, in perchlorates, where our DFT code's match a calculation with all the electrons."}, "notes": ["Sites are numbered by element in the order of the structure's list, and are given only where an element's atoms differ by 0.05 e or more.", "A Bader charge is not an oxidation state: in a salt it's usually smaller, and in an alloy it also counts how the atoms share the space.", "Our own script averages the atoms' charges, and gives any maximum of the density on a bond between two like atoms of a non-metal or metalloid to those atoms.", "Electrons between the atoms, as in an electride, count as an atom's unless the density has a maximum there.", "The values leave out spin–orbit coupling."], "caution": "The crystal's structure or ground state is in some doubt; see the notes after the results.", "structure": {"cell": {"a": 3.126, "c": 35.395}, "sites": [["Ti", "6c", 0, 0, 0.1308], ["Ti", "6c", 0, 0, 0.2662], ["Sn", "3a", 0, 0, 0], ["C", "6c", 0, 0, 0.4312]], "relaxed_in": "r²SCAN", "starting_structure": "a calculated one from the Alexandria database"}, "values": {"mean_charges_e": {"Ti": 1.27, "Sn": -0.86, "C": -2.12}, "charges_of_unlike_sites_e": {"Ti1": 1.03, "Ti2": 1.51}, "mean_basin_volumes_Å3": {"Ti": 11.6, "Sn": 25.8, "C": 13.7}}, "ground_state": {"method": "r²SCAN", "program": "our DFT code", "energy_above_hull_meV_per_atom": 71, "magnetic_order": "ferromagnetic", "kind_of_order_is_decided_in_this_method": false}, "notes_on_the_results": {"notes": ["The remaining notes are on the crystal's structure and ground state.", "The magnetic order is undecided, since the lowest states are too close to rank with confidence. DFT often gives a metal weak moments that the real one lacks, so this one's may not be real."]}, "run_times": {"this_property": ["Our DFT code, r²SCAN single point with Bader charges (7 atoms, 1,024 k-points, spin-polarised): 49 s on 4 vCPUs (AMD EPYC)."]}}